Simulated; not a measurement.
{"property": "migration barrier, by several methods", "host": "HfO2", "host_structure": "monoclinic", "defect": "interstitial Mg", "charge": 2, "unpaired_electrons": 0, "definition": "The highest point of the lowest path that was found on which the guest can travel without end in at least one direction, counted from the defect's lowest form (a form is a relaxed local minimum), at a fixed charge and spin. As for diffusion in equilibrium, the path needn't pass through that form, though a guest that starts there has to get out of it first. The guest may take a host atom's site while that atom stays beside it (within 3.3 Å for the lowest form, unless the path has a lower one, and about 4.7 Å on the way, or 0.3 Å more in the larger cell). It leaves out the energy to form the defect, and any trapping at others. That path is r²SCAN's, for travel within the (-1 0 2) plane. Only this charge was tried. It needn't be the stable one at a given Fermi level.", "in_every_method": "The structures are r²SCAN's, in fixed supercells on the host's r²SCAN lattice, and the other methods' values are at those. A method shares the doubts of those that it builds on. There is no zero-point, thermal or spin–orbit term, and the two functionals have no added dispersion term. The values are for supercells with no spin polarisation, and a state with opposite moments on two parts of the defect can be lower. A charged cell has a uniform background, and no correction, which would nearly cancel in a barrier.", "check_against_measurements": "The only measured barriers of interstitials in oxides were of H, Li and He in TiO₂, SnO₂ and In₂O₃. The methods agreed far better with each other than with those. The search can miss a lower form or path, which no later method would mend, and a measured barrier can include trapping or be along a harder direction.", "methods": [{"method": "r²SCAN", "program": "dft", "how": "Plane-wave PAW DFT, on the host's r²SCAN lattice, with the supercell fixed and all atoms free. Forms were relaxed from many starts and joined by climbing-image elastic bands, in r²SCAN at 420 eV, in 96 sites with one mean-value k-point. The search then went on from its low forms and hops in 240 sites with the Γ point. In all it took 129 relaxations and 70 bands in r²SCAN. r²SCAN's barrier is from single points on the deciding structures, at 520 eV with one mean-value k-point. Those runs were made earlier, and aren't among the times below.", "known_error": "It missed 5 measured barriers in oxides by 0.42 eV on average (at worst 1.16 too low).", "barrier_eV": 2.73}, {"method": "HSE06", "program": "dft", "how": "r²SCAN's value, plus the change from r²SCAN to HSE06 in self-consistent single points, in 96 sites at 520 eV with one mean-value k-point.", "known_error": "It missed 5 measured barriers in oxides by 0.44 eV on average (at worst 1.17 too low).", "barrier_eV": 2.71}, {"method": "RPA+ on r²SCAN's orbitals", "program": "dft", "how": "r²SCAN's value, plus the change from r²SCAN to exact exchange with random-phase correlation and a local short-range correction, evaluated once on r²SCAN's orbitals. That is for the whole cell of 96 sites at 500 eV, without the cores' correlation, at the one k-point (½, ½, 0).", "known_error": "It missed 5 measured barriers in oxides by 0.47 eV on average (at worst 1.16 too low). Another k-point moved its change by up to 0.24 eV in a test with a small gap, and by 0.03 or less in four others.", "barrier_eV": 2.91, "each_run_with_its_scf": ["85.2 minutes on 60 vCPUs, with 40 GiB", "79.6 minutes on 60 vCPUs, with 40 GiB"]}, {"method": "RPA+ on HSE06's orbitals", "program": "dft", "how": "HSE06's value, plus the change from HSE06 to exact exchange with random-phase correlation and a local short-range correction, evaluated once on HSE06's orbitals. That is for the whole cell of 96 sites at 500 eV, without the cores' correlation, at the one k-point (½, ½, 0).", "known_error": "It missed 5 measured barriers in oxides by 0.47 eV on average (at worst 1.16 too low). Other k-points moved its change by up to 0.05 eV in five hops in Si and Ge.", "barrier_eV": 2.92, "each_run_with_its_scf": ["73.9 minutes on 60 vCPUs, with 61 GiB", "92.0 minutes on 60 vCPUs, with 61 GiB"]}, {"method": "CCSD(T) embedded in RPA+", "program": "dft", "how": "The value in RPA+ on HSE06's orbitals, plus the change when coupled cluster with singles, doubles and perturbative triples replaces it for a region around the defect, in the same cell and at the same k-point. It keeps about 8 to 11 virtual natural orbitals for each occupied one, with an MP2 correction for more. The rest of the crystal stays in RPA+.", "known_error": "It missed 5 measured barriers in oxides by 0.46 eV on average (at worst 1.13 too low). A larger region or more virtual orbitals moved it by up to 0.03 eV in five simple closed-shell hops.", "why_null": "It wasn't run, since a region of whole shells, with all the nearest neighbours of the atoms that change, would have over about 48 occupied orbitals, the limit that was set for these machines' memory.", "barrier_eV": null}], "structures": {"about": "r²SCAN's places in the smaller cell, in Å, of the atoms near the change, at the minimum and then at the saddle, where like atoms are paired by nearness. The saddle needn't lie beside the minimum, so the arrows needn't show a single hop, and an atom's periodic image may be nearer to the guest than the place that is shown.", "unit_cell_ang": [[5.114, 0.0, 0.0], [0.0, 5.182, 0.0], [-0.871, 0.0, 5.223]], "supercell_ang": [[-1.741, 0.0, 10.446], [9.357, 0.0, 5.223], [-0.871, 10.363, 5.223]], "atoms": ["Mg 0.00 0.00 0.00 → 0.92 1.06 0.56", "Hf 0.96 2.63 0.96 → 0.00 2.98 2.33", "O -0.29 0.99 1.62 → -0.48 1.08 1.75", "O -0.87 -1.52 0.72 → -0.80 -1.43 0.65", "O 0.19 1.79 -0.90 → 0.16 1.72 -1.06", "O 2.54 1.47 -0.08 → 2.69 1.29 -0.15", "O -0.79 3.62 0.69 → -0.88 3.63 0.71", "O 1.56 4.06 2.38 → 1.56 4.19 2.45", "O -0.36 -0.63 -1.86 → -0.33 -0.77 -2.05", "O -1.26 4.52 3.29 → -1.16 4.40 3.23", "O 1.85 -0.96 -0.25 → 1.91 -1.04 -0.27", "O -0.69 1.94 4.23 → -0.66 2.03 4.11", "O 1.98 4.11 -0.23 → 2.10 4.20 -0.29", "O 2.02 1.54 2.55 → 1.79 1.63 2.54", "Hf 1.59 0.48 -1.90 → 1.42 0.34 -1.93", "Hf -2.22 -0.04 1.55 → -2.13 -0.08 1.41", "Hf 3.14 0.01 1.39 → 3.27 -0.06 1.38", "O 1.53 -1.15 2.34 → 1.53 -1.04 2.33", "O -2.62 1.41 0.02 → -2.65 1.43 0.00", "Hf 0.90 -2.68 0.99 → 0.88 -2.59 0.97", "Hf -1.60 -2.23 -1.22 → -1.57 -2.16 -1.22", "Hf 0.46 0.39 3.56 → 0.46 0.27 3.63", "O 1.13 4.14 4.97 → 1.12 4.13 4.96", "Hf 0.46 5.61 3.56 → 0.53 5.74 3.64", "Hf -2.43 3.01 4.02 → -2.59 2.99 4.10", "Hf -1.98 5.15 1.40 → -2.06 5.23 1.37", "Hf 2.70 3.00 3.99 → 2.76 3.00 4.02"]}, "run_times": ["r²SCAN single point, in the DFT code, 2 runs (97 atoms): 17 to 24 s each on 16 vCPUs (AMD EPYC, Intel Xeon).", "HSE06 single point, in the DFT code, 2 runs (97 atoms): 76 to 87 s each on 16 vCPUs (AMD EPYC).", "RPA+ single point on r²SCAN's orbitals, in the DFT code, 2 runs (97 atoms): 4,775 to 5,111 s each on 60 vCPUs (Intel Xeon).", "RPA+ single point on HSE06's orbitals, in the DFT code, 2 runs (97 atoms): 4,437 to 5,524 s each on 60 vCPUs (Intel Xeon)."]}